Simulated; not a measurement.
{"formula": "AgAuAl2Te4", "space_group": "I-4", "property": "lattice thermal conductivity", "of": {"temperature_K": 600}, "method": {"name": "the phonons' Boltzmann equation with three-phonon, four-phonon and isotope scattering, and wave-like tunnelling between branches, on forces from r²SCAN+rVV10", "program": "The DFT code, phono3py 4.13 and FourPhonon 1.3, with our own scripts for the force constants", "known_error": "In our tests near 300 K, some in PBEsol, crystals that were too anharmonic for this method or had imaginary modes came out at 0.3 to 4 times the measured value."}, "notes": ["Ag and Au are ordered here on sites with like surroundings, over which a real sample may mix them at random. The conductivity is the ordered model's. Scattering by disorder is left out, so the disordered alloy's may be several times lower, above all where it mixes unlike masses.", "Wavevectors q are in the reciprocal axes of the conventional cell.", "The values leave out spin–orbit coupling.", "The remaining notes are on the crystal's structure and ground state.", "r²SCAN+rVV10 puts Cu's and Ag's filled d levels too high, so such a compound's gap is typically 0.6 to 1.1 eV too narrow, and can close.", "With spin–orbit coupling a gap in r²SCAN+rVV10 is usually too narrow, so it needn't be nearer the real one than the gap without."], "caution": "Some of these results are doubtful; see the notes after them.", "structure": {"cell": {"a": 6.285, "c": 12.105}, "sites": [["Ag", "2a", 0, 0, 0], ["Au", "2c", 0, 0.5, 0.25], ["Al", "2b", 0, 0, 0.5], ["Al", "2d", 0, 0.5, 0.75], ["Te", "8g", 0.2333, 0.2481, 0.6259]], "relaxed_in": "r²SCAN+rVV10", "starting_structure": "a calculated one from the Open Quantum Materials Database"}, "values": {"conductivity_W_per_m_K": null}, "ground_state": {"method": "r²SCAN+rVV10", "program": "dft", "energy_above_hull_meV_per_atom": 26, "magnetic_order": "none"}, "notes_on_the_results": {"notes": ["The conductivity isn't settled, since in displacements as large as thermal motion's at 600 K the cubic forces are 31.2% of the harmonic ones, and we trust force constants of the lattice at rest only up to 30%. The fitted force constants give no imaginary phonon.", "Its phonons' widths are on average 18.7% of their frequencies, counting none as over 100%, where we trust this perturbation theory only up to 8%. Without four-phonon scattering, whose calculated rates are unsure once they are so high, the mean width would be 11.6%. The solution itself came to 0.28 W/(m K), as a mean over directions. That and the figures below may be far off, and count as no values. In our tests, crystals that were too anharmonic mostly came out at 0.4 to 0.9 times their measured conductivities, but CuI at 4 times. The force constants were fitted to the forces in 178 randomly displaced supercells, with Born charges found by perturbation theory with r²SCAN.", "By direction, the solution came to 0.29 W/(m K) in the plane of a and b, and 0.26 along c.", "The heat capacity is 1.37 MJ/(m³ K). In displacements as large as classical thermal motion's, the cubic forces are 31% of the harmonic ones. The strongest bonds set that figure, which says little of a loosely held atom. Over all the modes, most of which carry little heat, the phonons' widths are on average 18.7% of their frequencies, and would be 11.6% without four-phonon scattering. Four-phonon collisions make 47% of the scattering of those that carry the heat.", "Half of the heat is carried by phonons below 36 cm⁻¹, and nine tenths below 92, in a spectrum that reaches 331 and whose widest gap runs from 150 to 286. Half is carried by free paths of over 1.7 nm, in modes that hold 1.5% of the heat capacity. Half is carried by phonons that are faster than 1.2 km/s, and half by those that live longer than 1.5 ps. These medians follow whichever modes still carry the heat, so more scattering can raise them.", "By frequency, in steps of 50 cm⁻¹ from zero, the shares of the heat are 67, 24, 3, 0, 0, 1 and 5%. By branch, counted from the lowest at each wavevector, the first 6 carry 21, 13, 5, 13, 13 and 4%, and the other 18 together 31%.", "These are the 8 modes with the largest shares of the heat on this mesh of 1,210 wavevectors, each with its number of equivalent wavevectors, its frequency, speed and lifetime, and their joint share: branch 1 at q = (1/11, 0, 0), ×4, 9 cm⁻¹, 1.7 km/s, 20 ps, 4.7%; branch 1 at q = (1/11, 0, 1/5), ×8, 9 cm⁻¹, 1.2 km/s, 20 ps, 4.7%; branch 2 at q = (1/11, 0, 0), ×4, 9 cm⁻¹, 1.9 km/s, 16 ps, 4.5%; branch 1 at q = (1/11, 1/11, 0), ×4, 9 cm⁻¹, 1.3 km/s, 23 ps, 2.9%; branch 1 at q = (1/11, 1/11, 1/5), ×8, 12 cm⁻¹, 1.2 km/s, 10 ps, 2.1%; branch 3 at q = (0, 0, 1/5), ×2, 18 cm⁻¹, 2.9 km/s, 4.6 ps, 1.9%; branch 2 at q = (1/11, 1/11, 0), ×4, 14 cm⁻¹, 1.8 km/s, 7.3 ps, 1.6%; branch 3 at q = (1/11, 0, 0), ×4, 16 cm⁻¹, 3.0 km/s, 2.2 ps, 1.6%. The modes nearest Γ also stand for the longer waves that the mesh misses, so their shares, and those of the lowest frequencies, depend on the mesh. The four-phonon rates are sampled at random, so the lifetime and share of a mode that is scattered mostly that way can be far off.", "It would be 53% higher without four-phonon scattering, the same with one isotope of each element, and the same by relaxation times, which treat every collision as resisting the flow. Tunnelling between modes gives 58% of it, or 0.16 W/(m K), which is left out of the shares of the heat above. Our own correction for the longest sound waves, which phono3py's mesh samples poorly, gives 5% of the conductivity. In grains of 100 nm, whose walls scatter every phonon, it is 0.27 W/(m K), or 96% as much. That includes 0.16 W/(m K) of tunnelling, which was calculated again with the walls' scattering added to the modes' widths. Of the heat in those grains, tunnelling aside, half is carried below 38 cm⁻¹ and nine tenths below 95, and the lowest three branches carry 35%. With tunnelling, the conductivity within such a grain is 0.28 W/(m K) along a, 0.28 along b and 0.26 along c. Tunnelling isn't calculated again for the mean values without four-phonon scattering and with one isotope of each element, but is held at 0.16 W/(m K).", "By the fitted force constants, the lowest optical mode at Γ is 21 cm⁻¹, moving the atoms mostly perpendicular to c, with 42% of its kinetic energy on Au, 34% on Te and 23% on Ag; and the lowest mode of the waves that double the cell, at the zone-boundary point q = (0, 0, 1), is 19 cm⁻¹, moving the atoms mostly perpendicular to c, with 58% of its kinetic energy on Au, 28% on Te and 13% on Ag. Under 40 cm⁻¹ the fit can be off by tens of cm⁻¹, and can hide a weak instability. A mode can be low because its atoms are heavy, so these shares needn't show which atom is held most loosely.", "At 600 K its phonons are strongly damped. Heat then also shifts their frequencies, which is left out, and can change the value by a third or more.", "A separate calculation of its harmonic spectrum, by frozen waves, found no imaginary mode at its own wavevectors."]}, "run_times": {"this_property": ["Drawing of randomly displaced supercells: 1 s on 4 vCPUs (AMD EPYC).", "r²SCAN+rVV10 single point, 162 runs: from 5 s (24 atoms, 12 k-points) to 21 s (40 atoms, 16 k-points) on 16 vCPUs (AMD EPYC), summing to 30 min.", "r²SCAN+rVV10 single point, 20 runs (24 atoms, 9 k-points): 18 to 24 s each on 4 vCPUs (AMD EPYC), summing to 7.0 min.", "r²SCAN DFPT permittivity and Born charges with their ground state (8 atoms, 5×5×5 k-mesh, 9×9×9 k-mesh for the density and further k-points of its own for the field's response): 2.0 min on 16 vCPUs (AMD EPYC).", "phono3py and FourPhonon, phonon Boltzmann transport with three-phonon scattering and randomly sampled four-phonon processes, after a fit of force constants to given forces (8 atoms, 1,210 three-phonon q-points): 4.2 min on 16 vCPUs (AMD EPYC).", "Together these used 10 vCPU-hours."]}}